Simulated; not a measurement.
{"formula": "Ca4P2Te", "space_group": "Fd-3m", "property": "relaxed structure and formation energy", "method": {"name": "r²SCAN+rVV10", "program": "dft"}, "notes": ["A learned potential took the relaxation's first steps, and DFT finished it. No distortion of lower symmetry was looked for, except any that an order of spins or orbitals brings, so the crystal may be unstable against one.", "The values with spin–orbit coupling rest on a further run, with no atom moved. All the others leave it out.", "The hull is built from a list of measured and predicted phases of these elements, in the same method. Most of those were relaxed by a learned potential and then loosely by DFT, which in a few left the potential's cell as it was.", "The formation energy is relative to fcc Ca, black P (measured enthalpies usually start from red P or else from white P, which lies higher) and trigonal Te.", "The gap in r²SCAN+rVV10 is typically 20 to 30% too narrow, by our tests."], "structure": {"origin_choice": 2, "cell": {"a": 12.287}, "sites": [["Ca", "32e", 0.2312, 0.2312, 0.2312], ["P", "16c", 0, 0, 0], ["Te", "8b", 0.375, 0.375, 0.375]], "relaxed_in": "r²SCAN+rVV10", "before_relaxation": {"source": "a calculated one from the Alexandria database", "space_group": "I4_1/amd", "origin_choice": 2, "cell": {"a": 8.763, "c": 12.27}, "sites": [["Ca", "16h", 0, 0.0394, 0.7679], ["P", "8c", 0, 0, 0], ["Te", "4b", 0, 0.25, 0.375]]}}, "values": {"formation_energy_eV_per_atom": -1.431, "energy_above_hull_meV_per_atom": 77, "cohesive_energy_eV_per_atom": 4.07, "band_gap_eV": 1.84, "gap_is_direct": true, "least_direct_gap_eV": 1.84, "density_g_per_cm3": 2.51, "volume_Å3_per_atom": 33.12, "magnetic_order": "none", "formation_energy_with_spin_orbit_eV_per_atom": -1.428, "band_gap_with_spin_orbit_eV": 1.84, "least_direct_gap_with_spin_orbit_eV": 1.84, "dimensions_of_bonding": 3, "is_polar": false, "nearest_neighbours_Å": {"Ca–P": 2.86, "Ca–Te": 3.06}, "neighbours": {"Ca": "3 P at 2.86 Å and 1 Te at 3.06 Å [CaP₃Te tetrahedron, angles 99 to 119°]", "P": "6 Ca at 2.86 Å", "Te": "4 Ca at 3.06 Å"}, "shortest_distances_of_other_pairs_Å": {"Ca–Ca": 3.69}, "lowest_mixture_of_other_formulas": [{"formula": "Ca3P2", "space_group": "C2/m", "share_of_atoms": 0.714, "formation_energy_eV_per_atom": -1.333, "structure_is_from": "OQMD"}, {"formula": "CaTe", "space_group": "Fm-3m", "share_of_atoms": 0.286, "formation_energy_eV_per_atom": -1.927, "structure_is_from": "the Materials Project"}], "energy_above_that_mixture_meV_per_atom": 72}, "notes_on_the_results": {"notes": ["The crystal's relaxation began in space group I4_1/amd with 14 atoms in the primitive cell, and ended within 0.03 Å of the higher symmetry of space group Fd-3m.", "Through its 3 P and 1 Te, Ca shares edges with 3 Ca, and corners with 12 Ca (Ca–P/Te–Ca 100 to 180°).", "The crystal lies 77 meV per atom above another structure of this formula, one built by analogy with a form of Ca₄Sb₂Te, in space group I-42d. That structure has a formation energy of −1.508 eV per atom and 25.4 Å³ per atom, and is listed with 14 atoms in its primitive cell. On its own mesh of k-points, that structure's gap is 2.0 eV in r²SCAN+rVV10.", "No moments survive from a start with parallel spins.", "The band gap is direct, at Γ. The valence bands are as high at L, to within 0.01 eV."], "on_the_method": {"known_error": "On compounds with a large volume per atom in our tests, it missed measured formation enthalpies by 0.06 eV per atom and volumes by 1.7% on average. Its competing phases and elements may have used any of our builds. Put on one zero, their energies agreed within 0.13 meV per atom in nine of ten, but about one magnetic run in fifty ended in another state."}}, "run_times": {"relaxation_and_ground_state": ["The learned potential PET-MAD, first guess at the structure, which DFT may not use (14 atoms): 13 s on 4 vCPUs (AMD EPYC).", "r²SCAN+rVV10 single point, 2 runs (14 atoms): 9 s (16 k-points) and 15 s (3×3×3 k-mesh, spin-polarised) on 4 vCPUs (AMD EPYC).", "r²SCAN+rVV10 relaxation (14 atoms, 3×3×3 k-mesh, 5 steps): 20 s on 4 vCPUs (AMD EPYC).", "r²SCAN+rVV10 relaxation (14 atoms, 5×5×5 k-mesh, 2 steps): 9 s on 16 vCPUs (AMD EPYC).", "r²SCAN+rVV10 single point with band energies, 2 runs (14 atoms, 3×3×3 k-mesh): 6 s (bands at 37 k-points) and 8 s (bands at 20 k-points) on 16 vCPUs (AMD EPYC).", "r²SCAN+rVV10+SOC single point with band energies (14 atoms, 16 k-points, bands at 7 k-points): 10 s on 16 vCPUs (AMD EPYC).", "Together these used 13 vCPU-minutes."]}}